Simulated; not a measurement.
{"formula": "Mg2SiSe4", "space_group": "Pnma", "property": "surface energy and band edges", "of": {"face": "(2 1 1)", "terminations": ["half a plane of Se, with SiSe at 0.91 Å, Mg (out of MgSe) at 1.11 Å and Mg at 1.40 Å beneath it as cut", "Se (out of MgSe), with 2 Se at 0.54 Å, 2 Mg at 0.79 Å, half a plane of Se at 1.04 Å and SiSe at 1.45 Å beneath it as cut"]}, "method": {"name": "r²SCAN on a slab", "program": "dft"}, "notes": ["The cut isn't flat, but goes round some atoms.", "The cut breaks 9.6 Mg–Se (2.69 to 2.76 Å) and 1.2 Si–Se (2.25 to 2.29 Å) bonds per nm², for the two new faces together.", "The slab's two sides differ, so its energy and stress are their means, and any pair of numbers is in the order of the terminations.", "The slab is bare and stoichiometric. A learned potential (PET-OMat) chose its cut.", "The remaining notes are on the crystal's structure and ground state.", "The gap in r²SCAN is typically 20 to 30% too narrow, by our tests."], "caution": "Some of these results are doubtful; see the notes after them.", "values": {"mean_surface_energy_J_per_m2": null, "ionisation_energy_eV": null, "electron_affinity_eV": null}, "structure": {"cell": {"a": 13.405, "b": 7.831, "c": 6.254}, "sites": [["Mg", "4a", 0, 0, 0], ["Mg", "4c", 0.2318, 0.25, 0.4939], ["Si", "4c", 0.4111, 0.25, 0.9045], ["Se", "4c", 0.0677, 0.25, 0.7431], ["Se", "4c", 0.4076, 0.25, 0.2646], ["Se", "8d", 0.1673, 0.5212, 0.2491]], "relaxed_in": "r²SCAN", "starting_structure": "a calculated one from the Materials Project", "slab": {"atoms": 140, "thickness_A": 19.7, "surface_cell": {"a": 10.02, "b": 16.74, "gamma": 97.6}}}, "ground_state": {"method": "r²SCAN", "program": "dft", "energy_above_hull_meV_per_atom": 0, "magnetic_order": "none"}, "notes_on_the_results": {"notes": ["As cut, the slab has an electric field inside, from a polar cut or from charge that passes between its sides, and it wasn't relaxed. Another termination of this face needn't have one. Such a field tilts a slab's levels, and makes its energy depend on its thickness. So its figures are unreliable, and none is given as a value."], "on_the_method": {"known_error": "None applies, since it gives no value."}}, "run_times": {"this_property": ["The learned potential PET-OMat, first guess at the structure, which DFT may not use (28 atoms): 10 s on 4 vCPUs (AMD EPYC).", "The learned potential PET-OMat, screening and relaxations of candidate slabs, 4 runs (at most 128 atoms): from 98 s (1 face) to 7.4 min (13 faces) on 16 vCPUs (AMD EPYC), summing to 13 min.", "r²SCAN relaxation in a fixed cell, 6 runs (cell with vacuum): from 19 s (28 atoms, 9 k-points, 4 steps) to 4.6 min (168 atoms, 4 k-points, 6 steps) on 16 vCPUs (AMD EPYC), summing to 12 min.", "r²SCAN single point, 6 runs (28 atoms): from 26 s (20 k-points) to 47 s (12 k-points, cell with vacuum) on 4 vCPUs (AMD EPYC), summing to 3.5 min.", "r²SCAN single point, 12 runs: from 28 s (84 atoms, 2 k-points, cell with vacuum) to 10 min (140 atoms, 24 k-points, cell with vacuum) on 16 vCPUs (AMD EPYC), summing to 34 min.", "r²SCAN single point with band energies, 3 runs (cell with vacuum): from 78 s (56 atoms, 12 k-points, bands at 16 k-points) to 7.6 min (168 atoms, 4 k-points, bands at 14 k-points) on 16 vCPUs (AMD EPYC), summing to 16 min.", "r²SCAN single point with band energies (28 atoms, 18 k-points, bands at 1 k-point): 23 s on 4 vCPUs (AMD EPYC).", "HSE06 single point (28 atoms, 18 k-points): 25 s on 32 vCPUs (AMD EPYC).", "HSE06 single point, 3 runs (cell with vacuum): from 35 s (28 atoms, 4 k-points) to 2.6 min (112 atoms, 1 k-point) on 16 vCPUs (AMD EPYC), summing to 5.6 min.", "Together these used 22 vCPU-hours.", "These runs were for 5 cuts of its faces together."]}}